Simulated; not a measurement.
{"formula": "YBS3", "space_group": "P2_1/c", "property": "refractive index and optical absorption", "method": {"name": "r²SCAN by independent particles, moved to HSE06's gap, without excitons, local fields, phonons or spin–orbit coupling", "program": "dft", "known_error": "In our tests on 54 crystals with direct gaps over 1.2 eV, it missed the refractive index measured below the gap by 3% on average, while Abbe numbers were about a quarter too high, and absorption near the edge was often only half the measured."}, "notes": ["Local fields, which are strong in a molecule or a molecular ion, would lower the index most along its bonds, and can halve the birefringence.", "The onsets share the error of HSE06's gap. In our tests on 150 semiconductors to which it gave 1 to 4 eV, HSE06 missed the measured gap by 0.3 eV on average, and was up to about 1 eV too narrow in ionic ones.", "Coordinates of k are in the reciprocal axes of the conventional cell.", "The remaining notes are on the crystal's structure and ground state.", "The gap in r²SCAN is typically 20 to 30% too narrow, by our tests."], "values": {"refractive_index_at_long_wavelengths": 2.47, "electronic_permittivity": 6.09, "refractive_index_at_589_nm": 2.61, "refractive_index_at_589_nm_by_polarisation": {"along b": 2.56, "nearly perpendicular to the bc plane": 2.58, "at 8° from c": 2.69}, "birefringence_at_long_wavelengths": 0.105, "birefringence_at_589_nm": 0.128, "abbe_number": 13, "onset_of_direct_absorption_at_1_per_μm_eV": 3.01, "onset_above_band_gap_eV": 0.15, "onset_of_direct_absorption_at_10_per_μm_eV": 3.62, "direct_absorption_at_589_nm_per_μm": 0, "efficiency_of_an_ideal_solar_cell_0.5_μm_thick_by_direct_absorption_percent": 4.1}, "structure": {"cell": {"a": 6.262, "b": 7.133, "c": 10.463, "beta": 124.07}, "sites": [["Y", "4e", 0.2028, 0.1282, 0.2474], ["B", "4e", 0.1972, 0.6521, 0.0936], ["S", "4e", 0.0617, 0.1973, 0.9321], ["S", "4e", 0.2756, 0.6855, 0.9523], ["S", "4e", 0.3843, 0.0041, 0.7551]], "relaxed_in": "r²SCAN", "starting_structure": "a calculated one from the Alexandria database"}, "ground_state": {"method": "r²SCAN", "program": "dft", "energy_above_hull_meV_per_atom": 28, "magnetic_order": "none"}, "notes_on_the_results": {"notes": ["Every transition is moved up by 0.62 eV, which makes the least direct gap 2.99 eV, as in HSE06. The band gap in HSE06 is 2.86 eV, and without phonons nothing is absorbed between the two.", "The transition across r²SCAN's least direct gap, at a point near k = (0.45, 0, −0.04), is weak: its Kane energy 2|p|²/m is 0.34 eV, as a mean over polarisations. The first transition at that point whose mean Kane energy is 1 eV or more lies 0.83 eV higher.", "Some polarisation reaches 1 per μm at 2.99 eV, and at 3.14 eV all of them do, a spread of 0.15 eV. The first polarisation lies at 9° from c and the last along b, 90° apart.", "Up to 10 eV, the mean ε₂, smoothed, has peaks of 8.4 at 5.4 eV and 6.5 at 9.1 eV.", "Sunlight (AM1.5G) offers 2.7 mA/cm² above the band gap of 2.86 eV, of which a film 500 nm thick on a mirror, with no reflection at its front, absorbs 1.8 by direct transitions. With only the radiative loss of a perfect absorber with that gap, a film's efficiency would be 4.1%."]}, "run_times": {"this_property": ["HSE06 single point with band energies (20 atoms, 36 k-points, bands at 10 k-points): 44 s on 16 vCPUs (AMD EPYC).", "r²SCAN single point with independent-particle optics, 2 runs (20 atoms, 48 k-points): 20 s (1 k-point for the optics, 52 empty bands) and 10 min (96 empty bands) on 4 vCPUs (AMD EPYC).", "Together these used 53 vCPU-minutes."]}}